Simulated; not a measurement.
{"material": "amorphous SiO₂/largely crystalline HfO₂ with an oxide layer of 75% Ge and 25% Sr", "family": "dipole layers between amorphous silica and largely crystalline hafnia", "design": {"dopant": "Ge", "codopant": "Sr", "share": 25}, "added_cations_1e14_per_cm2": {"Ge": 5.44, "Sr": 1.81}, "method": "Learned potentials made this structure. NEP89 quenched the two films, and PET-MAD relaxed them, and then, with every mass set to 25 u, melted the middle of the stack at 5000 K, held it at 3200 K for 4.5 ps, cooled it to 1400 K in 9 ps and then to 100 K, and relaxed it. r²SCAN at 500 eV (PAW, Γ point, dipole correction) then relaxed it for up to 12 steps, towards 0.12 eV/Å. Atoms tagged 0 stayed where the potentials put them, and those tagged 2 moved as one body. The undoped stacks' and crystalline oxides' values were calculated beforehand in the DFT code, with the same PAW files. A threshold shift is the vacuum step of a blank, which is the same stack with a layer of HfO₂, less this stack's.", "check_against_measurements": "This method missed its check: for six elements, differences between mean shifts were 0.32 V off, where 0.25 was allowed and predicting no change gives 0.44. That supports a large change's direction, and not its size. The other quantities are unchecked. No measured shift was compared for Ge. Measured with Sr alone, in other stacks: the most negative of five caps of unknown dose (Kirsch et al., Applied Physics Letters, 2008), whose shifts were 0.25 to 0.6 V in size (Sivasubramani et al., VLSI Symposium 2007).", "limits": "There is no silicon channel, gate metal or fixed charge, and the layer was put at the interface by hand. The potentials have no explicit long-range electrostatics. PET-MAD's energies favour large dipoles more than r²SCAN's do, so it probably exaggerates differences between layers. The slab's free faces can set its gap. The melt's height is fixed by an assumed volume for each oxide, which the added thickness mostly repeats.", "note": "This is one small glass. Its step scatters from glass to glass by 0.6 to 1.2 V, depending on the layer, so only the mean of many is a prediction. A state's shares are as the DFT code divides it among the atoms, and another division would give other shares.", "zero_of_the_shifts": "The blank only adds HfO₂ to HfO₂, which should shift nothing, yet its vacuum step lies 0.26 ± 0.05 V from that of the stack with no layer, for an unknown cause. So the zero of these shifts is unsure by about that much, and those from the blank were mostly more negative than the measured ones.", "threshold_shift_of_all_cells_V": {"mean": -0.5, "standard_error": 0.07, "cells": 128, "mean_from_the_stack_with_no_layer": -0.235}, "r2SCAN": {"vacuum_step_hafnia_less_silica_eV": -2.269, "slab_gap_eV": 3.134, "highest_filled_state_shares": {"O": 0.94, "Si": 0.04, "Hf": 0.0, "Ge": 0.0, "Sr": 0.02}, "lowest_empty_state_shares": {"O": 0.55, "Si": 0.02, "Hf": 0.25, "Ge": 0.17, "Sr": 0.01}, "threshold_shift_V": 1.303, "largest_force_left_eV_per_angstrom": 0.423, "dopants": {"Ge": {"effective_coordination_number": 4.57, "oxygen_bond_angstrom": 1.81, "share_of_its_oxygens_on_Si": 0.41, "share_of_its_oxygens_on_Hf": 0.41}, "Sr": {"effective_coordination_number": 5.51, "oxygen_bond_angstrom": 2.575, "share_of_its_oxygens_on_Si": 0.69, "share_of_its_oxygens_on_Hf": 0.38}}, "Si_O_Si_bridges": 41, "oxygens_on_one_Si": 15, "O_O_bonds": 0}, "HSE06_on_that_structure": {"vacuum_step_hafnia_less_silica_eV": -2.404, "slab_gap_eV": 4.24}, "structure_from_the_learned_potentials": {"cell_angstrom": [10.5, 10.5, 29.0], "elements": "O Si Si Si O O O Si O O O O O O O Si O O Si Si O O Si O O Si O O Si O Si O Si O Si O O O Si O O O O O Si Si O O O Si O O O O Si O O Si O O O O O Si O Si O Si Si Si O O O O Hf O O O Hf Hf O Hf O Hf Hf O O Hf O O O O Hf O O O O Hf Hf O O O Hf O O Hf O O O O Hf O Hf Hf O O Hf Hf Hf O O O O O O O O O Hf O O Hf Hf Hf Hf O O O O Hf O O O O O O O Ge O Sr O O Ge O O O O Ge Ge Sr Ge O O O O Ge", "tags": "0001010110010101001110110111000101111000000100001001010101111010110001011212121111122222121211121222222211212221121212112122121111212212112221111111111111111111111111", "positions_angstrom": [[7.743, 0.365, 5.598], [9.655, 6.299, 8.216], [7.18, 1.645, 6.473], [8.029, 7.074, 10.724], [1.966, 5.513, 5.8], [2.912, 3.934, 9.844], [10.245, 7.582, 7.431], [0.504, 0.944, 10.233], [0.189, 3.12, 13.828], [6.762, 8.245, 5.403], [7.498, 1.3, 8.051], [9.458, 1.65, 10.116], [8.402, 5.485, 7.566], [7.347, 2.766, 11.116], [0.429, 5.288, 8.138], [10.468, 8.706, 11.559], [3.124, 0.401, 6.824], [3.268, 7.054, 7.562], [2.469, 9.171, 10.305], [3.254, 3.884, 11.468], [3.756, 2.517, 12.044], [9.973, 4.476, 5.846], [5.201, 7.685, 10.691], [6.752, 7.949, 10.188], [5.882, 6.712, 7.39], [3.475, 8.03, 15.266], [9.02, 7.911, 11.714], [7.239, 0.091, 10.176], [1.796, 0.036, 7.694], [5.55, 1.588, 6.273], [4.544, 6.226, 8.148], [4.248, 5.072, 12.05], [3.195, 3.532, 8.24], [9.143, 6.764, 9.623], [5.27, 0.015, 15.541], [2.086, 0.125, 10.889], [9.303, 6.356, 14.012], [1.057, 1.199, 8.588], [6.973, 10.341, 8.6], [4.412, 6.795, 5.264], [4.245, 4.676, 7.766], [9.366, 8.758, 5.412], [4.045, 2.17, 8.349], [4.027, 8.813, 10.641], [7.913, 9.271, 5.992], [8.308, 4.665, 6.168], [7.144, 5.593, 5.365], [2.264, 9.379, 8.739], [3.843, 0.809, 15.805], [2.872, 6.86, 5.984], [5.365, 10.351, 8.242], [4.68, 6.489, 9.731], [7.734, 9.245, 7.641], [0.882, 1.993, 11.54], [6.051, 6.814, 5.779], [9.784, 4.21, 11.54], [7.751, 3.126, 6.142], [8.094, 1.297, 10.908], [8.121, 5.463, 18.327], [8.189, 0.702, 12.438], [2.363, 9.155, 14.791], [1.903, 3.441, 7.228], [0.147, 8.898, 13.185], [0.908, 4.65, 6.705], [1.8, 4.353, 12.238], [7.714, 0.28, 13.923], [0.64, 10.018, 6.723], [0.274, 8.526, 6.232], [4.538, 0.976, 7.391], [0.474, 3.383, 12.233], [1.712, 7.989, 5.594], [5.466, 7.456, 12.273], [6.056, 5.688, 14.482], [2.192, 5.806, 21.915], [10.197, 2.068, 19.615], [10.165, 2.31, 21.708], [9.186, 9.736, 17.753], [2.192, 9.306, 21.918], [5.111, 2.334, 19.458], [4.875, 5.998, 19.546], [2.734, 7.207, 16.446], [9.765, 5.734, 19.596], [5.702, 6.328, 17.833], [3.658, 9.305, 23.315], [6.322, 0.562, 22.213], [7.438, 2.313, 21.916], [4.91, 5.811, 21.731], [6.322, 7.56, 22.214], [6.169, 0.636, 20.023], [4.953, 0.559, 23.688], [1.67, 9.46, 17.579], [7.768, 4.062, 23.732], [10.01, 9.366, 19.562], [3.587, 2.821, 18.173], [8.94, 3.73, 19.576], [7.435, 9.311, 21.918], [7.913, 4.078, 13.636], [3.658, 2.304, 23.315], [8.915, 2.31, 23.296], [10.207, 7.56, 23.663], [7.767, 0.563, 23.731], [10.163, 5.809, 21.708], [3.657, 5.805, 23.313], [4.91, 9.31, 21.732], [8.878, 7.569, 19.383], [2.712, 0.967, 17.516], [2.51, 7.554, 23.732], [0.902, 0.8, 15.759], [2.51, 4.055, 23.731], [4.953, 7.556, 23.689], [1.078, 0.555, 22.196], [5.658, 4.154, 20.055], [2.088, 7.333, 18.36], [1.078, 4.055, 22.194], [1.016, 3.826, 16.297], [2.51, 0.555, 23.736], [7.39, 7.313, 17.819], [8.915, 5.809, 23.296], [1.804, 4.044, 18.143], [0.872, 7.71, 19.983], [10.208, 4.057, 23.664], [10.369, 8.242, 15.71], [10.206, 0.56, 23.664], [4.953, 4.059, 23.69], [6.603, 9.164, 18.314], [4.911, 2.312, 21.732], [0.853, 0.39, 20.108], [3.7, 7.914, 19.352], [5.124, 9.311, 19.642], [6.119, 7.516, 20.172], [2.193, 2.304, 21.918], [7.655, 0.467, 18.106], [1.077, 7.556, 22.194], [8.914, 9.309, 23.296], [10.002, 2.439, 15.615], [7.437, 5.81, 21.917], [4.829, 8.893, 15.557], [3.067, 5.527, 18.76], [7.768, 7.56, 23.73], [6.322, 4.061, 22.214], [10.163, 9.31, 21.708], [6.312, 0.477, 16.638], [1.178, 2.068, 18.207], [6.704, 2.587, 18.219], [8.809, 0.584, 19.861], [6.056, 0.348, 14.126], [3.562, 6.844, 14.13], [8.076, 3.702, 17.919], [8.009, 9.182, 14.218], [1.228, 5.554, 14.547], [7.856, 6.858, 15.981], [1.403, 8.087, 11.0], [9.374, 8.123, 14.216], [8.439, 4.064, 16.1], [7.437, 5.692, 11.342], [3.904, 0.339, 18.926], [0.894, 3.996, 20.0], [4.939, 6.119, 13.24], [7.832, 5.434, 14.858], [2.709, 0.861, 13.122], [8.069, 4.149, 11.905], [10.229, 9.982, 10.623], [0.599, 5.846, 18.097], [9.128, 2.145, 17.608], [8.611, 1.179, 14.94], [1.003, 9.542, 15.905]]}, "structure_after_r2SCAN": {"cell_angstrom": [10.5, 10.5, 29.0], "elements": "O Si Si Si O O O Si O O O O O O O Si O O Si Si O O Si O O Si O O Si O Si O Si O Si O O O Si O O O O O Si Si O O O Si O O O O Si O O Si O O O O O Si O Si O Si Si Si O O O O Hf O O O Hf Hf O Hf O Hf Hf O O Hf O O O O Hf O O O O Hf Hf O O O Hf O O Hf O O O O Hf O Hf Hf O O Hf Hf Hf O O O O O O O O O Hf O O Hf Hf Hf Hf O O O O Hf O O O O O O O Ge O Sr O O Ge O O O O Ge Ge Sr Ge O O O O Ge", "tags": "0001010110010101001110110111000101111000000100001001010101111010110001011212121111122222121211121222222211212221121212112122121111212212112221111111111111111111111111", "positions_angstrom": [[7.743, 0.365, 5.598], [9.655, 6.299, 8.216], [7.18, 1.645, 6.473], [7.914, 7.205, 10.554], [1.966, 5.513, 5.8], [2.923, 3.969, 9.819], [10.245, 7.582, 7.431], [0.474, 1.004, 10.172], [0.042, 3.22, 13.449], [6.762, 8.245, 5.403], [7.498, 1.3, 8.051], [9.441, 1.737, 10.033], [8.402, 5.485, 7.566], [7.257, 2.825, 10.851], [0.429, 5.288, 8.138], [10.304, 8.768, 11.512], [3.124, 0.401, 6.824], [3.268, 7.054, 7.562], [2.36, 9.182, 10.318], [3.204, 4.028, 11.44], [3.624, 2.712, 12.17], [9.973, 4.476, 5.846], [5.162, 7.784, 10.583], [6.657, 8.081, 9.941], [5.882, 6.712, 7.39], [3.454, 8.345, 14.982], [8.791, 8.093, 11.582], [7.254, 0.12, 10.184], [1.796, 0.036, 7.694], [5.55, 1.588, 6.273], [4.544, 6.226, 8.148], [4.18, 5.234, 12.008], [3.195, 3.532, 8.24], [9.131, 6.86, 9.58], [5.218, 0.316, 15.312], [1.992, 0.146, 10.891], [9.286, 6.377, 13.646], [1.057, 1.199, 8.588], [6.973, 10.341, 8.6], [4.412, 6.795, 5.264], [4.245, 4.676, 7.766], [9.366, 8.758, 5.412], [4.045, 2.17, 8.349], [3.909, 8.81, 10.69], [7.913, 9.271, 5.992], [8.308, 4.665, 6.168], [7.144, 5.593, 5.365], [2.264, 9.379, 8.739], [3.773, 1.073, 15.506], [2.872, 6.86, 5.984], [5.365, 10.351, 8.242], [4.642, 6.523, 9.72], [7.734, 9.245, 7.641], [0.938, 2.199, 11.274], [6.051, 6.814, 5.779], [9.691, 4.349, 11.193], [7.751, 3.126, 6.142], [8.082, 1.389, 10.816], [8.451, 5.779, 17.878], [8.276, 1.011, 12.433], [2.241, 9.383, 14.702], [1.903, 3.441, 7.228], [-0.006, 8.854, 13.13], [0.908, 4.65, 6.705], [1.695, 4.589, 12.024], [7.752, 0.525, 13.873], [0.64, 10.018, 6.723], [0.274, 8.526, 6.232], [4.538, 0.976, 7.391], [0.41, 3.58, 11.897], [1.712, 7.989, 5.594], [5.64, 7.56, 12.121], [6.062, 5.821, 14.344], [2.491, 6.052, 21.419], [10.404, 2.35, 19.141], [10.464, 2.556, 21.213], [9.729, 10.091, 16.975], [2.492, 9.552, 21.422], [5.404, 2.516, 18.973], [5.192, 6.215, 19.073], [2.93, 7.36, 16.147], [10.083, 6.041, 19.132], [6.001, 6.518, 17.347], [3.958, 9.551, 22.82], [6.622, 0.808, 21.718], [7.737, 2.559, 21.42], [5.209, 6.057, 21.236], [6.622, 7.806, 21.718], [6.435, 0.875, 19.617], [5.252, 0.805, 23.192], [1.692, 9.612, 17.413], [8.068, 4.308, 23.236], [10.394, 9.646, 18.966], [3.779, 2.961, 17.816], [9.175, 4.044, 19.196], [7.734, 9.557, 21.423], [7.77, 4.134, 13.29], [3.957, 2.55, 22.82], [9.214, 2.556, 22.8], [10.506, 7.806, 23.167], [8.066, 0.809, 23.235], [10.463, 6.055, 21.213], [3.956, 6.051, 22.818], [5.209, 9.556, 21.237], [9.249, 7.903, 18.786], [2.846, 1.088, 17.3], [2.809, 7.8, 23.236], [0.857, 0.978, 15.298], [2.81, 4.301, 23.236], [5.253, 7.802, 23.193], [1.378, 0.801, 21.701], [5.972, 4.36, 19.556], [2.417, 7.519, 18.024], [1.377, 4.301, 21.698], [1.207, 4.09, 15.815], [2.809, 0.801, 23.241], [7.634, 7.579, 17.388], [9.214, 6.055, 22.8], [2.088, 4.267, 17.67], [1.133, 7.876, 19.577], [10.508, 4.303, 23.169], [10.511, 8.122, 15.522], [10.505, 0.806, 23.168], [5.253, 4.305, 23.194], [7.115, 9.482, 17.795], [5.21, 2.558, 21.237], [1.153, 0.701, 19.61], [4.081, 8.139, 18.894], [5.535, 9.59, 19.12], [6.502, 7.762, 19.629], [2.492, 2.55, 21.422], [8.019, 0.812, 17.194], [1.377, 7.802, 21.698], [9.213, 9.555, 22.8], [10.269, 2.707, 15.297], [7.736, 6.056, 21.421], [4.807, 9.205, 15.294], [3.374, 5.696, 18.391], [8.067, 7.806, 23.235], [6.622, 4.307, 21.719], [10.462, 9.556, 21.213], [6.09, 0.781, 16.56], [1.333, 2.332, 17.678], [6.993, 2.827, 17.722], [9.093, 0.758, 19.087], [6.105, 0.639, 13.984], [3.59, 7.233, 13.784], [8.293, 4.027, 17.54], [8.091, 9.476, 14.243], [1.272, 6.025, 14.156], [7.982, 7.188, 15.461], [1.239, 8.12, 10.95], [9.211, 8.104, 14.242], [8.545, 4.34, 15.719], [7.314, 5.78, 11.067], [4.118, 0.503, 18.639], [1.184, 4.21, 19.512], [4.964, 6.305, 13.098], [7.86, 5.505, 14.446], [2.477, 1.013, 13.086], [7.978, 4.238, 11.572], [10.14, 10.092, 10.624], [0.913, 6.048, 17.662], [9.402, 2.549, 17.224], [8.469, 1.364, 15.133], [0.734, 9.738, 15.806]]}, "run_times": ["melt and quench of 2 cells with the learned potential PET-MAD, 64 runs (166 atoms): 2,012 to 7,295 s each on 4 vCPUs (AMD EPYC, Intel Xeon).", "r²SCAN relaxation, 128 runs (166 atoms): 103 to 1,021 s each on 16 vCPUs (AMD EPYC, Intel Xeon).", "HSE06 single point, 4 runs (166 atoms): 735 to 802 s each on 16 vCPUs (AMD EPYC, Intel Xeon)."]}